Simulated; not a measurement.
{"formula": "SrCaPd2Ga2", "space_group": "P-3m1", "property": "orbital make-up of the electronic states", "method": {"name": "r²SCAN, with Löwdin's projections of the states", "program": "our DFT code", "known_error": "In our tests on 61 crystals, our DFT code and VASP agreed within 0.05 eV on a centre and 1 point on a share nine times in ten, but another choice of orbitals often changes a share by 10 to 60% of itself, and typically moves a centre by 0.1 eV, or by 0.3 for an early metal's d and 0.7 for a metal's p."}, "notes": ["Our DFT code projects the states on free atoms' orbitals, made orthogonal by Löwdin's method, and our own script averages over energy, so counts and shares are approximate.", "A shell's centre is the mean energy of the middle 80% of its filled states, over all its element's atoms, and its marks are the means around their 10% and 90% points. Its count includes its share of the bonds, so a formally empty shell has one too.", "Energies are from the Fermi level, and states are counted down to −12 eV, or −17 for Ga 4s and Ga 4p. A shell may have gaps between its marks, so its centre is a mean and needn't be a level. Weight in a distant band can pull a mark far out, and the centre too.", "Densities of states are of both spins, and are converged to about 5%, except beside narrow peaks and in dips. Those at the Fermi level are averaged over about 0.1 eV, so beside a steep edge they take in its tail.", "The rest of the states lies in shells that aren't named, such as most elements' outer s, or in no orbital, as between the atoms. Most metals' empty p shells aren't projected on, so their neighbours' counts and shares take in part of that weight.", "The empty d shells of Sr and Ca are projected on for the shares, and not for the counts.", "The d shells of Sr and Ca are wide enough to take in part of the neighbours' states, so their weight at the Fermi level can be too high."], "values": {"filled_shells": {"Pd 4d": {"electrons_per_atom": 9.4, "centre_eV": -3.19, "lower_mark_eV": -4.0, "upper_mark_eV": -2.3}, "Ga 4s": {"electrons_per_atom": 1.5, "centre_eV": -6.3, "lower_mark_eV": -7.5, "upper_mark_eV": -1.7}, "Ga 4p": {"electrons_per_atom": 2.4, "centre_eV": -2.19, "lower_mark_eV": -4.0, "upper_mark_eV": -0.2}}, "states_at_the_fermi_level_per_eV_per_atom": 0.6, "mean_states_per_eV_per_atom_in_ranges_from_the_fermi_level": {"−1.5 to 0 eV": 0.41, "−0.3 to 0 eV": 0.54, "0 to 0.3 eV": 0.6, "0 to 1.5 eV": 0.59}, "shares_at_the_fermi_level_percent": {"Ga 4p": 53, "Sr 4d": 13, "Pd 4d": 12, "Ca 3d": 10, "Ga 4s": 3, "the rest": 9}, "states_at_the_fermi_level_per_eV_per_atom_of_its_element": {"Sr 4d": 0.47, "Ca 3d": 0.36, "Pd 4d": 0.21, "Ga 4s": 0.056, "Ga 4p": 0.95}}, "structure": {"cell": {"a": 4.368, "c": 8.274}, "sites": [["Sr", "1a", 0, 0, 0], ["Ca", "1b", 0, 0, 0.5], ["Pd", "2d", "1/3", "2/3", 0.2736], ["Ga", "2d", "1/3", "2/3", 0.7279]], "relaxed_in": "r²SCAN", "starting_structure": "a calculated one from the Alexandria database"}, "ground_state": {"method": "r²SCAN", "program": "our DFT code", "energy_above_hull_meV_per_atom": 48, "magnetic_order": "none"}, "notes_on_the_results": {"notes": ["Within 1.5 eV of the Fermi level the density of states, per eV and atom and averaged over about 0.1 eV, is highest (0.79) at +1.10 eV. It stays above half of that from −0.72 to +1.28 eV. Within 1.5 eV of the Fermi level it is lowest (0.26) at +1.45 eV."]}, "run_times": {"this_property": ["Our DFT code, r²SCAN single point with density of states, 2 runs (6 atoms, 405 k-points, 2,312-point k-mesh for the density of states): 11 s each on 16 vCPUs (AMD EPYC).", "Of these, the runs added for the analysis of the shells (methods run: r²SCAN) used 2.9 vCPU-minutes.", "Of these, the runs added for the analysis of the Fermi level (methods run: r²SCAN) used 2.9 vCPU-minutes.", "A calculation may also rest on runs that weren't added for it."]}}